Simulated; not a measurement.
{"formula": "CsSrCrS4", "space_group": "P2_1/m", "property": "relaxed structure and formation energy", "method": {"name": "r²SCAN+rVV10", "program": "dft"}, "notes": ["A learned potential took the relaxation's first steps, and DFT finished it. No distortion of lower symmetry was looked for, except any that an order of spins or orbitals brings, so the crystal may be unstable against one.", "The hull is built from a list of measured and predicted phases of these elements, in the same method. Most of those were relaxed by a learned potential and then loosely by DFT, which in a few left the potential's cell as it was.", "In our tests the cohesive energies of 22 transition metals missed by 0.4 eV per atom on average, and a compound carries its elements' errors in proportion.", "The states at the Fermi level are averaged over about 0.1 eV.", "A label such as S1 counts that element's sites, in the structure's order.", "Our list of phases has no other structure of this formula, so none was compared.", "Without a U, r²SCAN+rVV10 can turn an insulating sulfide or selenide with moments into a metal, as r²SCAN did GaV₄S₈ in our tests, though most such metals had no gap in HSE06 either.", "r²SCAN+rVV10 can give a metal moments that are too large, or that the real one lacks, and can choose the wrong order."], "caution": "Some of these results are doubtful; see the notes after them.", "structure": {"cell": {"a": 6.262, "b": 6.685, "c": 9.777, "beta": 110.99}, "sites": [["Cs", "2e", 0.165, 0.25, 0.4111], ["Sr", "2e", 0.2803, 0.25, 0.9738], ["Cr", "2e", 0.6664, 0.25, 0.803], ["S", "2e", 0.8462, 0.25, 0.0347], ["S", "2e", 0.8889, 0.25, 0.6856], ["S", "4f", 0.4506, -0.0026, 0.7558]], "relaxed_in": "r²SCAN+rVV10", "before_relaxation": {"source": "a calculated one from the Alexandria database", "space_group": "P2_1/m", "cell": {"a": 6.749, "b": 6.789, "c": 9.605, "beta": 107.78}, "sites": [["Cs", "2e", 0.2148, 0.25, 0.4291], ["Sr", "2e", 0.2644, 0.25, 0.9584], ["Cr", "2e", 0.6969, 0.25, 0.8224], ["S", "2e", 0.8711, 0.25, 0.0479], ["S", "2e", 0.8937, 0.25, 0.6866], ["S", "4f", 0.4958, 0.0008, 0.7808]]}}, "values": {"formation_energy_eV_per_atom": -1.366, "energy_above_hull_meV_per_atom": 111, "cohesive_energy_eV_per_atom": 4.05, "band_gap_eV": 0.0, "states_at_fermi_level_per_eV_per_atom": 0.37, "unenhanced_sommerfeld_coefficient_mJ_per_K2_per_mol_of_atoms": 0.86, "density_g_per_cm3": 3.48, "volume_Å3_per_atom": 27.29, "magnetic_order": "ferromagnetic", "kind_of_order_is_decided_in_this_method": false, "net_moment_μB_per_formula_unit": 1.0, "dimensions_of_bonding": 3, "is_polar": false, "nearest_neighbours_Å": {"Cr–S": 2.1, "Sr–S": 2.98, "Cs–S": 3.46}, "neighbours": {"Cs": "10 S at 3.46 to 3.97 Å [1 more S at 4.36 Å]", "Sr": "9 S at 2.98 to 3.43 Å and 1 Cr at 3.39 Å", "Cr": "4 S (1 at 2.10, 2 at 2.11 and 1 at 2.14 Å) [CrS₄ tetrahedron]", "S1": "1 Cr at 2.14 Å, 4 Sr (1 at 2.98, 1 at 3.38 and 2 at 3.43 Å) and 1 Cs at 3.50 Å", "S2": "1 Cr at 2.10 Å, 1 Sr at 3.00 Å and 3 Cs (2 at 3.46 and 1 at 3.68 Å)", "S3": "1 Cr at 2.11 Å, 2 Sr at 3.06 and 3.19 Å and 3 Cs (1 at 3.62, 1 at 3.74 and 1 at 3.97 Å)"}, "shortest_distances_of_other_pairs_Å": {"Cs–Cr": 3.99}, "lowest_mixture_of_other_formulas": [{"formula": "CsCr5S8", "space_group": "C2/m", "share_of_atoms": 0.4, "formation_energy_eV_per_atom": -1.174, "structure_is_from": "the Materials Project"}, {"formula": "SrS", "space_group": "Fm-3m", "share_of_atoms": 0.286, "formation_energy_eV_per_atom": -2.489, "structure_is_from": "the Materials Project"}, {"formula": "Cs2S3", "space_group": "Cmc2_1", "share_of_atoms": 0.214, "formation_energy_eV_per_atom": -1.021, "structure_is_from": "the Materials Project"}, {"formula": "Cs2S5", "space_group": "P2_12_12_1", "share_of_atoms": 0.1, "formation_energy_eV_per_atom": -0.779, "structure_is_from": "the Materials Project"}], "energy_above_that_mixture_meV_per_atom": 111}, "notes_on_the_results": {"notes": ["Through its 9 S, Sr shares faces with 2 Sr and 1 Cr, edges with 2 Sr and 3 Cr, and corners with 4 Sr. Through its 4 S, Cr shares a face with 1 Sr, and edges with 3 Sr. That count leaves out Cs.", "The formation energy is relative to bcc Cs, fcc Sr (ferromagnetic in r²SCAN+rVV10, unlike the real metal; the moments lower that metal by about 8 meV per Sr atom), antiferromagnetic bcc Cr and orthorhombic S₈.", "The magnetic order is undecided, since the lowest states are too close to rank with confidence."], "on_the_method": {"known_error": "On compounds with a large volume per atom in our tests, it missed measured formation enthalpies by 0.06 eV per atom and volumes by 1.7% on average. Its competing phases and elements may have used any of our builds. Put on one zero, their energies agreed within 0.13 meV per atom in nine of ten, but about one magnetic run in fifty ended in another state."}}, "run_times": {"relaxation_and_ground_state": ["The learned potential PET-OMat, first guess at the structure, which DFT may not use (14 atoms): 7 s on 4 vCPUs (Intel Xeon).", "r²SCAN+rVV10 single point (14 atoms, 24 k-points, spin-polarised): 25 s on 4 vCPUs (Intel Xeon).", "r²SCAN+rVV10 single point, 32 runs: from 9 s (14 atoms, 120 k-points, light settings) to 60 s (28 atoms, 120 k-points, spin-polarised) on 16 vCPUs, summing to 16 min.", "r²SCAN+rVV10 relaxation, 4 runs (spin-polarised): from 35 s (14 atoms, 96 k-points, 2 steps) to 88 s (28 atoms, 50 k-points, 8 steps) on 16 vCPUs (Intel Xeon), summing to 4.1 min.", "r²SCAN+rVV10 single point with band energies, 2 runs (14 atoms, 240 k-points, spin-polarised): 16 s (bands at 38 k-points) and 56 s (bands at 201 k-points) on 16 vCPUs.", "Together these used 5.7 vCPU-hours."]}}